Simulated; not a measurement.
{"formula": "CoW(PO4)2", "space_group": "P2_1/m", "property": "relaxed structure and formation energy", "method": {"name": "r²SCAN+U (U = 2.3 eV on Co and 3 eV on W)", "program": "dft", "known_error": "On oxides and halides with a U in our tests, it missed measured formation enthalpies by 0.03 eV per atom and volumes by 1% on average. Its competing phases and elements may have used one too. Put on one zero, their energies agreed within 0.13 meV per atom in nine of ten, but about one magnetic run in fifty ended in another state."}, "notes": ["A learned potential took the relaxation's first steps, and DFT finished it. No distortion of lower symmetry was looked for, except any that an order of spins or orbitals brings, so the crystal may be unstable against one.", "The values with spin–orbit coupling rest on a further run, with no atom moved and the spins started along c. All the others leave it out.", "The hull is built from a list of measured and predicted phases of these elements, in the same method. Most of those were relaxed by a learned potential and then loosely by DFT, which in a few left the potential's cell as it was.", "The energies of the metals with a U, and of O₂, F₂ and Cl₂, each have a shift that is fitted to measured formation enthalpies.", "A label such as P1 counts that element's sites, in the structure's order.", "The formation energy is relative to Co's fitted energy, W's fitted energy, black P (measured enthalpies usually start from red P or else from white P, which lies higher) and O₂'s fitted energy.", "The formation energy isn't corrected for spin–orbit coupling.", "The gap in r²SCAN+U may be too narrow, but a U on Mo or W can also open a gap in a crystal that is really a metal.", "The magnetic orders were compared without spin–orbit coupling, which is strong on W, and can change which is lowest.", "r²SCAN+U can choose the wrong magnetic order, or give one to a crystal that really has none."], "caution": "Some of these results are doubtful; see the notes after them.", "values": {"formation_energy_eV_per_atom": -2.152, "energy_above_hull_meV_per_atom": 56, "band_gap_eV": 1.86, "gap_is_direct": false, "least_direct_gap_eV": 2.0, "density_g_per_cm3": 5.05, "volume_Å3_per_atom": 11.85, "magnetic_order": "antiferromagnetic", "kind_of_order_is_decided_in_this_method": true, "net_moment_μB_per_formula_unit": 0.0, "band_gap_with_spin_orbit_eV": 1.85, "dimensions_of_bonding": 3, "is_polar": false, "nearest_neighbours_Å": {"P–O": 1.49, "Co–O": 1.97, "W–O": 2.0}, "neighbours": {"Co": "6 O (4 at 1.97 to 2.11 and 2 at 2.37 Å) [CoO₆ octahedron, uneven bonds, angles 62 to 115°]", "W": "6 O at 2.00 to 2.11 Å [WO₆ octahedron, angles 67 to 119°]", "P1 and P2": "4 O at 1.49 to 1.58 Å", "O1 and O3": "1 P at 1.51 to 1.52 Å and 1 W at 2.05 to 2.09 Å (P–O–W 127 to 140°)", "O2 and O4": "1 P at 1.49 to 1.50 Å and 1 Co at 1.97 to 1.99 Å (P–O–Co 129 to 134°)", "O5": "1 P at 1.58 Å, 1 W at 2.00 Å (P–O–W 128°) and 1 Co at 2.37 Å", "O6": "1 P at 1.58 Å, 1 W at 2.11 Å and 1 Co at 2.11 Å"}, "shortest_distances_of_other_pairs_Å": {"Co–W": 3.82}, "lowest_mixture_of_other_formulas": [{"formula": "Co2P2O7", "space_group": "P2_1/c", "share_of_atoms": 0.458, "formation_energy_eV_per_atom": -2.133, "structure_is_from": "the Materials Project"}, {"formula": "WO(PO4)", "space_group": "P2_12_12_1", "share_of_atoms": 0.389, "formation_energy_eV_per_atom": -2.329, "structure_is_from": "the Materials Project"}, {"formula": "WP2O7", "space_group": "P2_1", "share_of_atoms": 0.139, "formation_energy_eV_per_atom": -2.334, "structure_is_from": "the Materials Project"}, {"formula": "W", "share_of_atoms": 0.014}], "energy_above_that_mixture_meV_per_atom": 56}, "structure": {"cell": {"a": 4.842, "b": 5.881, "c": 9.991, "beta": 91.99}, "sites": [["Co", "2e", 0.0782, 0.25, 0.2173], ["W", "2e", 0.4293, 0.25, 0.7203], ["P", "2e", 0.6076, 0.25, 0.4113], ["P", "2e", 0.8722, 0.25, 0.9103], ["O", "2e", 0.1766, 0.25, 0.8807], ["O", "2e", 0.3004, 0.25, 0.3887], ["O", "2e", 0.692, 0.25, 0.5588], ["O", "2e", 0.8283, 0.25, 0.0576], ["O", "4f", 0.2536, 0.5434, 0.6626], ["O", "4f", 0.2855, 0.5514, 0.1668]], "relaxed_in": "r²SCAN+U (U = 2.3 eV on Co and 3 eV on W)", "before_relaxation": {"source": "a calculated one from the Materials Project", "space_group": "P2_1/m", "cell": {"a": 4.956, "b": 5.98, "c": 10.185, "beta": 92.47}, "sites": [["Co", "2e", 0.0661, 0.25, 0.2182], ["W", "2e", 0.4441, 0.25, 0.7202], ["P", "2e", 0.5977, 0.25, 0.4079], ["P", "2e", 0.8917, 0.25, 0.9066], ["O", "2e", 0.1912, 0.25, 0.8783], ["O", "2e", 0.2945, 0.25, 0.3851], ["O", "2e", 0.685, 0.25, 0.5537], ["O", "2e", 0.8454, 0.25, 0.0517], ["O", "4f", 0.2652, 0.5454, 0.6649], ["O", "4f", 0.2651, 0.5526, 0.1699]]}}, "notes_on_the_results": {"notes": ["Through its 6 O, Co shares an edge with 1 P, and corners with 4 W and 4 P. Through its 6 O, W shares an edge with 1 P, and corners with 4 Co and 4 P. Through its 4 O, P1 shares an edge with 1 Co, and corners with 1 Co and 3 W. Through its 4 O, P2 shares an edge with 1 W, and corners with 3 Co and 1 W.", "No other structure of this formula was found to lie lower.", "The lowest calculated mixture of competing phases rests on the fitted energy of W, with which that metal's compounds are usually off by 0.1 eV for each of its atoms, and seldom by over 0.3. Alloys and other metal-rich compounds of W are left out in r²SCAN+U, and one of them might lower the mixture.", "Occupations of the d shells' natural orbitals, out of 1 for each spin, with U = 2.3 eV on Co and 3 eV on W: Co, majority 1.00 × 4, 0.99 and minority 1.00, 0.99, 0.12, 0.06, 0.03; W, majority 0.98 × 2, 0.31, 0.29, 0.22 and minority 0.28 × 2, 0.18, 0.14, 0.12.", "The electrons with a U may settle in several states, and this is the lowest that a search found in this cell.", "The band gap is indirect, from Γ to the zone-boundary point k = (0.5, 0, 0). The least direct gap lies at Γ. Here k is in the reciprocal axes of the conventional cell."]}, "run_times": {"relaxation_and_ground_state": ["The learned potential PET-OMat, first guess at the structure, which DFT may not use (24 atoms): 9 s on 4 vCPUs (Intel Xeon).", "r²SCAN+U single point, 16 runs (24 atoms): from 13 s (36 k-points, light settings) to 1.8 min (36 k-points, spin-polarised) on 4 vCPUs (AMD EPYC), summing to 8.7 min.", "r²SCAN+U single point, 24 runs (spin-polarised): from 9 s (24 atoms, 40 k-points, light settings) to 43 s (24 atoms, 140 k-points) on 16 vCPUs (AMD EPYC), summing to 7.3 min.", "r²SCAN+U search for the lowest filling of the orbitals, 2 runs (24 atoms, 12 k-points, spin-polarised, light settings): 43 s to 14 min each on 4 vCPUs (AMD EPYC).", "r²SCAN+U relaxation (24 atoms, 36 k-points, spin-polarised, 10 steps): 29 s on 16 vCPUs (AMD EPYC).", "r²SCAN+U single point with band energies, 3 runs (24 atoms, spin-polarised): from 17 s (24 k-points, bands at 14 k-points) to 58 s (140 k-points, bands at 93 k-points) on 16 vCPUs (AMD EPYC), summing to 1.8 min.", "r²SCAN+U+SOC single point with band energies (24 atoms, 24 k-points, bands at 14 k-points): 2.4 min on 16 vCPUs (AMD EPYC).", "Together these used 4.7 vCPU-hours."]}}